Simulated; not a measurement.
{"formula": "Ba(OH)2·H2O", "space_group": "Pmc2_1", "property": "lattice thermal conductivity", "of": {"temperature_K": 300}, "method": {"name": "the phonons' Boltzmann equation with three-phonon, four-phonon and isotope scattering, and wave-like tunnelling between branches, on forces from r²SCAN+rVV10", "program": "The DFT code, phono3py 4.13 and FourPhonon 1.3, with our own scripts for the force constants", "known_error": "In our tests near 300 K, some in PBEsol, crystals that were too anharmonic for this method or had imaginary modes came out at 0.3 to 4 times the measured value."}, "notes": ["The crystal is taken as perfectly ordered, and any mixing of its elements on one kind of site, as in a solid solution, would usually lower the conductivity, and greatly if their masses differ widely.", "Wavevectors q are in the reciprocal axes of the conventional cell.", "The remaining notes are on the crystal's structure and ground state.", "The gap in r²SCAN+rVV10 is typically 20 to 30% too narrow, by our tests."], "caution": "Some of these results are doubtful; see the notes after them.", "structure": {"cell": {"a": 3.914, "b": 6.259, "c": 6.77}, "sites": [["Ba", "2a", 0, 0.1503, 0], ["O", "2a", 0, 0.2925, 0.3934], ["O", "2b", 0.5, 0.0613, 0.7176], ["O", "2b", 0.5, 0.4717, 0.0336], ["H", "2b", 0.5, 0.1916, 0.6407], ["H", "2b", 0.5, 0.4843, 0.1759], ["H", "4c", 0.2004, 0.3732, 0.448]], "relaxed_in": "r²SCAN+rVV10", "starting_structure": "a calculated one from the Materials Project"}, "values": {"conductivity_W_per_m_K": null}, "ground_state": {"method": "r²SCAN+rVV10", "program": "dft", "energy_above_hull_meV_per_atom": 0, "magnetic_order": "none"}, "notes_on_the_results": {"notes": ["The conductivity isn't settled, since the calculation gives its phonons a mean width of 21.6% of their frequencies, counting none as over 100%, which is too wide for the method, whose limit is 8%. That width may be the method's error, since the crystal has stiff bonds, with phonons up to 3761 cm⁻¹, and where such bonds swing, as in a molecular ion, this method can overstate four-phonon scattering. Without four-phonon scattering, whose calculated rates are unsure once they are so high, the mean width would be 5.2%. The fitted force constants give no imaginary phonon.", "Much of the heat would pass by tunnelling between modes, which this method overestimates in a crystal of weakly bound layers, chains or molecules. The solution itself came to 1.91 W/(m K), as a mean over directions. That and the figures below may be far off, and count as no values. In our tests, crystals that were too anharmonic mostly came out at 0.4 to 0.9 times their measured conductivities, but CuI at 4 times. The force constants were fitted to the forces in 86 randomly displaced supercells, with Born charges found by perturbation theory with r²SCAN.", "By direction, the solution came to 1.82 W/(m K) along a, 1.23 along b and 2.69 along c. The lowest isn't settled, since much of it is tunnelling between modes, which this method overestimates across weakly bound layers or chains.", "The heat capacity is 2.30 MJ/(m³ K). In displacements as large as classical thermal motion's, the cubic forces are 23% of the harmonic ones. The strongest bonds set that figure, which says little of a loosely held atom. Over all the modes, most of which carry little heat, the phonons' widths are on average 21.6% of their frequencies, and would be 5.2% without four-phonon scattering. Four-phonon collisions make 43% of the scattering of those that carry the heat.", "Half of the heat is carried by phonons below 48 cm⁻¹, and nine tenths below 149, in a spectrum that reaches 3761 and whose widest gap runs from 1736 to 2854. Half is carried by free paths of over 5.9 nm, in modes that hold 0.75% of the heat capacity. Half is carried by phonons that are faster than 2.0 km/s, and half by those that live longer than 3.1 ps. These medians follow whichever modes still carry the heat, so more scattering can raise them.", "By frequency, in steps of 50 cm⁻¹ from zero, the shares of the heat are 59, 23, 8, 2, 2 and 2%, with 3% above 300. By branch, counted from the lowest at each wavevector, the first 6 carry 18, 26, 30, 5, 5 and 2%, and the other 42 together 14%.", "These are the 8 modes with the largest shares of the heat on this mesh of 539 wavevectors, each with its number of equivalent wavevectors, its frequency, speed and lifetime, and their joint share: branch 3 at q = (1/11, 0, 0), ×2, 41 cm⁻¹, 5.1 km/s, 12 ps, 8.9%; branch 3 at q = (1/11, 0, 1/7), ×4, 48 cm⁻¹, 4.5 km/s, 6.1 ps, 5.5%; branch 3 at q = (1/11, 1/7, 0), ×4, 49 cm⁻¹, 4.4 km/s, 3.2 ps, 2.8%; branch 2 at q = (0, 1/7, 0), ×2, 20 cm⁻¹, 2.5 km/s, 17 ps, 2.8%; branch 2 at q = (0, 1/7, 1/7), ×4, 26 cm⁻¹, 2.4 km/s, 10 ps, 2.5%; branch 2 at q = (1/11, 0, 0), ×2, 21 cm⁻¹, 2.6 km/s, 13 ps, 2.4%; branch 2 at q = (0, 0, 1/7), ×2, 17 cm⁻¹, 2.3 km/s, 15 ps, 2.0%; branch 2 at q = (1/11, 1/7, 1/7), ×8, 30 cm⁻¹, 2.0 km/s, 6.3 ps, 2.0%. The modes nearest Γ also stand for the longer waves that the mesh misses, so their shares, and those of the lowest frequencies, depend on the mesh. The four-phonon rates are sampled at random, so the lifetime and share of a mode that is scattered mostly that way can be far off.", "It would be 41% higher without four-phonon scattering, the same with one isotope of each element, and the same by relaxation times, which treat every collision as resisting the flow. Tunnelling between modes gives 66% of it, or 1.3 W/(m K), which is left out of the shares of the heat above. Our own correction for the longest sound waves, which phono3py's mesh samples poorly, gives 6% of the conductivity. In grains of 100 nm, whose walls scatter every phonon, it is 1.82 W/(m K), or 95% as much. Of the heat in those grains, tunnelling aside, half is carried below 49 cm⁻¹ and nine tenths below 166, and the lowest three branches carry 70%. Tunnelling isn't calculated again for the mean values without four-phonon scattering, with one isotope of each element and in grains, but is held at 1.3 W/(m K).", "By the fitted force constants, the lowest optical mode at Γ is 72 cm⁻¹, moving the atoms mostly along a, with 95% of its kinetic energy on Ba; and the lowest mode of the waves that double the cell, at q = (0, 1/2, 0), is 36 cm⁻¹, moving the atoms mostly along c, with 81% of its kinetic energy on Ba and 18% on O. Under 40 cm⁻¹ the fit can be off by tens of cm⁻¹, and can hide a weak instability.", "At 300 K its phonons are strongly damped. Heat then also shifts their frequencies, which is left out, and can change the value by a third or more. The widths and the four-phonon share may be too high, and the conductivity too low, since the crystal has stiff bonds, with phonons up to 3761 cm⁻¹, and where such bonds swing, as in a molecular ion, this method can overstate four-phonon scattering. Hydrogen's zero-point motion is large, and its effect on the force constants is left out. In our test, r²SCAN gave LiH 1.5 times its measured conductivity, and NaH 3 times a pressed pellet's.", "A separate calculation of its harmonic spectrum, by frozen waves, found no imaginary mode at its own wavevectors."]}, "run_times": {"this_property": ["Drawing of randomly displaced supercells: 2 s on 4 vCPUs (AMD EPYC).", "r²SCAN+rVV10 single point, 84 runs: from 4 s (48 atoms, 2×2×2 k-mesh) to 16 s (64 atoms, 8 k-points) on 16 vCPUs, summing to 11 min.", "r²SCAN+rVV10 single point, 6 runs (64 atoms, 4 k-points): 13 to 16 s each on 4 vCPUs (AMD EPYC), summing to 88 s.", "r²SCAN DFPT permittivity and Born charges with their ground state (16 atoms, 54 k-points, further k-points of its own for the field's response): 10 s on 16 vCPUs (AMD EPYC).", "phono3py and FourPhonon, phonon Boltzmann transport with three-phonon scattering and randomly sampled four-phonon processes, after a fit of force constants to given forces (16 atoms, 539 three-phonon q-points): 3.7 min on 16 vCPUs (AMD EPYC).", "Together these used 4.1 vCPU-hours."]}}